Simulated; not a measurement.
{"formula": "MgMnRu2C", "space_group": "P4/mmm", "property": "Mössbauer parameters", "of": {"nucleus": "99Ru"}, "method": {"name": "r²SCAN", "program": "dft", "known_error": "In our tests its isomer shifts missed 11 measured ones by 0.06 mm/s on average, of a range of 1.9."}, "notes": ["The parameters are for atoms at rest. Velocities are for the γ ray of 89.4 keV. The coupling is eQVzz, for the excited level's tabulated quadrupole moment Q of +231 mb (Stone, IAEA, INDC(NDS)-0833, 2021).", "The hyperfine field rests on the calculated magnetic order, leaves out its orbital and dipolar parts, which can be as large, and isn't given as a value. In our tests on two oxides, with parallel spins, it was 0.9 and 2.9 times the measured one.", "The isomer shift is against Ru metal, from the density at the nucleus by a straight line that is fitted to the measured shifts of 11 sites. Four of those are complex ions, which we calculated in salts of our own choice. We haven't compared this nucleus's calculated couplings with measured ones.", "The gradients are those of the magnetic state, whose order, uneven filling of the orbitals or slight distortion can give a site a gradient or an asymmetry that the structure's symmetry forbids.", "Where the asymmetry is near 1, the signs and Vzz's axis say little.", "A range runs over a site's atoms, which the magnetic state makes differ.", "The remaining notes are on the crystal's structure and ground state.", "r²SCAN can give a metal moments that are too large, or that the real one lacks, and can choose the wrong order."], "caution": "The crystal's structure or ground state is in some doubt; see the notes after the results.", "structure": {"cell": {"a": 4.071, "c": 3.914}, "sites": [["Mg", "1a", 0, 0, 0], ["Mn", "1c", 0.5, 0.5, 0], ["Ru", "2e", 0, 0.5, 0.5], ["C", "1d", 0.5, 0.5, 0.5]], "relaxed_in": "r²SCAN", "starting_structure": "a calculated one from the Alexandria database"}, "values": {"sites": {"Ru": {"isomer_shift_mm_per_s": -0.36, "quadrupole_coupling_mm_per_s": {"from": -0.69, "to": 0.75}, "Vzz_1e21_V_per_m2": {"from": -8.92, "to": 9.73}, "asymmetry": {"from": 0.71, "to": 0.82}, "contact_hyperfine_field_T": null}}}, "ground_state": {"method": "r²SCAN", "program": "dft", "energy_above_hull_meV_per_atom": 42, "magnetic_order": "antiferromagnetic"}, "notes_on_the_results": {"notes": ["At Ru the calculation gives a contact hyperfine field of size 0.0 to 11.2 T.", "By Löwdin's projections, Ru's d orbitals hold 7.47 electrons, and dxy + dx²−y² − (dxz + dyz)/2 − dz² is −0.32, with z along the axis of Vzz. These counts move charge from anions to cations, so they compare only between sites with like neighbours, and to about 0.03 electron. A positive imbalance makes Vzz more positive, but uneven p orbitals, which aren't counted, often outweigh it.", "The remaining notes are on the crystal's structure and ground state.", "In its magnetic order, a distortion strains the crystal by up to 0.3%, which is averaged out in the structure that is given."]}, "run_times": {"this_property": ["r²SCAN single point with electric field gradients, 2 runs (10 atoms, spin-polarised): 39 s (1,452 k-points) and 55 s (2,940 k-points) on 16 vCPUs (AMD EPYC).", "r²SCAN single point (10 atoms, 700 k-points, spin-polarised): 23 s on 16 vCPUs (AMD EPYC).", "Together these used 31 vCPU-minutes."]}}